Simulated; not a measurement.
{"property": "binding of a point defect to a dislocation", "host": "GaP", "host_structure": "zinc-blende", "dislocation": "90° Shockley partial", "burgers_vector": "1/6⟨112⟩, 2.23 Å long", "line": "⟨110⟩", "glide_plane": "{111}", "core": "Ga core", "form": "glide set, with the double-period reconstruction", "defect": "Ga in place of P", "series": ["Substitutes for P, and its vacancy, at the 90° Shockley partial (Ga core; double period) in GaP, by defect", "Ga in place of P at the dislocations of GaP, by dislocation"], "definition": "The defect's energy in the perfect crystal less that at its best place found at the core, each over the same cell without it, so that a positive value means attraction. The defect is defined by the atoms added and removed, and may take any shape. The main value has the Fermi level at the middle of each method's own gap, and on each side the charge that HSE06 makes stable there, among those found. The cores' own bands keep their filling.", "cell": "A periodic cell of 576 atoms, 15.4 Å long along the line, has two straight dislocations of opposite sign, joined by a ribbon of intrinsic stacking fault. Each lies 19 Å from the nearest other, and the cell was strained to cancel its mean stress, except along the line. The two cores are chemically unlike, and can carry opposite charges, which shifts each one's electrostatic potential. One dislocation takes the defect.", "method": "Plane-wave PAW DFT in our DFT code, at 0 K, with no vibrations or spin–orbit coupling. Every run has a cutoff of 330 eV (the middle of its fade, and below the program's default for many elements) and Gaussian smearing of 0.01 eV. r²SCAN relaxed the structures, at its own lattice. The values in HSE06 and a dielectric-dependent r²SCAN hybrid (10.7% exact exchange, which is 1/ε∞ in r²SCAN) are single points on those. Each supercell's energy follows our DFT code's search for lower electronic states, magnetic ones included. The reference is a perfect supercell of 576 atoms with the same length along the line. Forces are under 0.02 eV/Å, at the k-point (¼, ¼, ¼). Charged cells have Kumagai and Oba's correction, with r²SCAN's static permittivity (a mean of 11.4), and the two cells are aligned by the potential at the atoms farthest from the cores. A charge counts only where our own test finds its carriers bound to the defect, and not spread through the cell or along a core. A carrier that only a hybrid's own relaxation would trap is missed.", "search": "At the core the learned potential PET-MAD made 64 relaxations, from unlike sites and from random leaps. At each charge of the main search another learned potential relaxed 44 starts. DFT relaxed 31 structures: the lowest of those and some sites picked for their strain or bonding, and at other charges its own lowest and some with a bond opened. The perfect crystal was searched likewise, with 15 in DFT.", "known_errors": "This kind of calculation missed its small check against measurements. In Si, r²SCAN binds neutral O 44% and neutral B 90% more strongly than measured, and neutral Au 53% more weakly, though measurements average over sites. A weaker check of sites, mostly against images of nitride alloys, passed with 9 of 10: in eight cases in GaN, AlN and diamond (four from one experiment) r²SCAN puts the solute on the observed side of the core, as its size alone would, and in GaN it picks the dislocation that gathers more Al, but not the one that gathers more Mg. Binding energies in other hosts, and the charge levels, are unchecked. In 15 repeats, a cell with 1.8 times the atoms changed r²SCAN's binding by 0.025 eV (3%) on average, and by up to 0.08 eV (20%) for a charged dopant in GaAs. In 5, a longer line changed it by 0.016 eV (1%) on average. In 29 random cases, two searches from different seeds, one twice as wide and neither with exchanges of atoms, gave main values within 0.05 eV in 25. For a vacancy and an interstitial in SiC they differed by 0.6 and 0.7 eV (19 and 66%). In 6 cases the energy at some charge differed by over 0.1 eV, so the other charges and the levels are less sure. On 67 bindings in 14 semiconductors, r²SCAN in VASP differed by 0.024 eV (2%) on average, and at most by 0.18 eV (43%), for Cu in InP. That leaves out five in which VASP ended in another spin state, and those in which it gave no value. In 58 tests of r²SCAN, PBEsol and RPBE on small cells, these settings gave forces within 0.5% of those at 600 eV with the default cores.", "charge": {"at_the_core": 0, "in_the_perfect_crystal": -1}, "binding_energy_eV": {"r²SCAN": 1.41, "HSE06": 1.66, "dielectric-dependent r²SCAN hybrid": 1.48}, "by_charge": {"+3": {"r²SCAN at the core": "5 Ga at 2.35–2.81 Å, 1.0 μB, but not stable while the clean core is neutral, so the core itself may hold these carriers", "r²SCAN in the perfect crystal": "not calculated"}, "+2": {"r²SCAN at the core": "5 Ga at 2.35–2.80 Å, 0.0 μB", "r²SCAN in the perfect crystal": "4 Ga at 2.39–2.72 Å, 0.0 μB, and metastable, as freeing carriers to a band gains 0.25 eV"}, "+1": {"r²SCAN at the core": "5 Ga at 2.38–2.81 Å, 1.0 μB", "r²SCAN in the perfect crystal": "4 Ga at 2.51–2.52 Å, 3.0 μB", "binding_eV": {"r²SCAN": 2.03, "HSE06": 2.22}}, "0": {"r²SCAN at the core": "5 Ga at 2.39–2.81 Å, 0.0 μB", "r²SCAN in the perfect crystal": "4 Ga at 2.35–2.57 Å, 0.0 μB", "binding_eV": {"r²SCAN": 1.86, "HSE06": 2.05}}, "−1": {"r²SCAN at the core": "4 Ga at 2.43–2.52 Å, 1.0 μB", "r²SCAN in the perfect crystal": "4 Ga at 2.36–2.50 Å, 1.0 μB"}, "−2": {"r²SCAN at the core": "4 Ga at 2.38–2.42 Å, 0.0 μB, but not stable while the clean core is neutral, so the core itself may hold these carriers", "r²SCAN in the perfect crystal": "4 Ga at 2.33–2.34 Å, 0.0 μB"}}, "charge_levels": {"about": "Transitions between the charges that count, in eV above the perfect crystal's valence edge, so with no shallow, hydrogen-like ones. HSE06 has only the charges that r²SCAN makes stable, or nearly so, in or near its gap, at the core or in the crystal. The core's are given only within the window in which the clean core stays neutral, as judged by the clean array's bands and by opening a bond to trap two carriers.", "r²SCAN": {"crystal's_gap": 1.85, "in_the_perfect_crystal": {"+1/0": 0.35, "0/−1": 0.47, "−1/−2": 0.95}, "window": [0.45, 1.27], "at_the_core": {"+2/0": 0.52}, "binding_eV_with_the_Fermi_level_at_the_window's_ends": [2.01, 0.74]}, "HSE06": {"crystal's_gap": 2.23, "in_the_perfect_crystal": {"+1/0": 0.59, "0/−1": 0.73, "−1/−2": 1.22}, "window": [0.75, 1.72], "at_the_core": {"+2/0": 0.81}, "binding_eV_with_the_Fermi_level_at_the_window's_ends": [2.15, 0.56]}}, "by_place": {"about": "r²SCAN's binding at each unlike place that it relaxed, with the charge 0 there and in the perfect crystal.", "columns": ["x from the core's middle (Å)", "y", "the clean site's volume (% over the crystal's)", "nearest atoms", "binding (eV)"], "rows": [[-0.2, -0.2, 1.7, "5 Ga at 2.39–2.81 Å", 1.86], [0.0, -0.2, 1.4, "5 Ga at 2.39–2.80 Å", 1.78], [-2.1, -3.2, 8.3, "4 Ga at 2.43–2.68 Å", 0.79], [-2.7, -3.4, 8.3, "3 Ga at 2.38–2.39 Å", 0.48], [-2.2, -2.8, 8.3, "3 Ga at 2.41–2.44 Å", 0.47], [3.1, 3.2, -3.5, "4 Ga at 2.33–2.60 Å", 0.23], [-10.2, -9.7, 0.2, "4 Ga at 2.39–2.51 Å, with 2 μB, for 0 in the crystal", 0.13, "between the dislocations"]]}, "structures_in_r²SCAN": {"about": "Of the main states. Atoms are given in Å from the guest, with z along the line, and at the core y normal to {111}. The crystal's nearest neighbours are 2.36 Å apart. A Löwdin charge depends on its basis, and suits only a comparison of the two places.", "clean_core": {"period_ang": 7.71, "in_7.71_ang_of_line": {"rings_of_3_4_5_or_7_atoms": {"5": 4, "7": 8}, "atoms_without_their_four_usual_neighbours": {"Ga bonded to 1 Ga and 3 P": 4}}, "shortest_and_longest_bonds_ang": {"Ga–P": [2.31, 2.51], "Ga–Ga": [2.46, 2.46]}, "least_and_greatest_bond_angle_deg": [93, 137]}, "at_the_core": {"ang_from_the_core's_middle": 0.3, "side": "level with its middle", "clean_site's_Voronoi_volume_percent_over_the_crystal's": 1.7, "clean_site's_neighbours": {"Ga": 4}, "nearest_atoms": "5 Ga at 2.39–2.81 Å", "ang_off_its_site": 0.7, "host_atoms_that_moved_over_0.3_bonds": 1, "Lowdin_charge_e": -0.24, "moment_added_to_the_cell_muB": 0.0, "atoms": ["Ga 0.00 0.00 0.00", "Ga 0.10 -2.35 0.42", "Ga 0.08 0.99 2.17", "Ga -0.50 0.97 -2.18", "Ga 2.61 0.86 0.47", "Ga -2.60 0.88 0.59", "P 0.00 3.24 -1.60", "P 1.32 -3.16 -1.49", "P -2.21 -3.13 0.49", "P 0.84 0.00 -3.80", "P -3.83 0.01 -1.28", "P -0.01 3.31 2.36", "P 3.88 -0.01 -1.38", "P 1.32 -3.18 2.32", "Ga 0.29 -2.29 -3.47", "Ga -1.00 4.04 0.37", "P 0.79 -0.03 4.15"]}, "in_the_perfect_crystal": {"nearest_atoms": "4 Ga at 2.36–2.50 Å", "ang_off_its_site": 0.07, "host_atoms_that_moved_over_0.3_bonds": 0, "Lowdin_charge_e": -0.25, "moment_added_to_the_cell_muB": 1.0, "guest's_Hirshfeld_moment_muB": 0.23, "charge_correction_eV": 0.07, "atoms": ["Ga 0.00 0.00 0.00", "Ga 2.20 0.84 -0.11", "Ga -0.07 -2.36 -0.12", "Ga -1.20 0.85 1.85", "Ga -1.19 0.83 -2.04", "P 1.06 -3.14 1.84", "P -0.06 0.04 3.79", "P 3.32 0.04 1.85", "P 2.24 3.21 -0.05", "P 3.36 0.03 -2.00", "P -0.02 0.01 -3.91", "P -2.28 -3.18 -0.06", "P 1.09 -3.18 -2.01", "P -3.42 0.03 1.91", "P -1.17 3.21 1.91", "P -1.14 3.19 -1.97", "P -3.40 0.01 -1.97"]}}, "run_times": ["r²SCAN relaxation of the host alone in the dipole's cell, with a search for lower electronic states, in our DFT code (576 atoms): 44 s on one H200.", "a search of a defect's sites and shapes, with the learned potential PET-MAD, 2 runs (576 atoms): 183 to 515 s each on 16 vCPUs (AMD EPYC 9755, Intel Xeon).", "r²SCAN relaxation of the defect in the dipole's cell, with a search for lower electronic states, in our DFT code, 31 runs (576 atoms): 45 to 489 s each on one H100.", "relaxations with a learned potential, and not DFT, 11 runs (576 atoms): 6 to 14 s each on one shared H100.", "r²SCAN relaxation of the host after the guest has left, in the dipole's cell, with a search for lower electronic states, in our DFT code, 4 runs (576 atoms): 56 to 64 s each on one H100.", "HSE06 single point of the defect in the dipole's cell, with a search for lower electronic states, in our DFT code, 5 runs (576 atoms): 86 to 96 s each on one H100.", "HSE06 single point of the host alone in the dipole's cell, with a search for lower electronic states, in our DFT code (576 atoms): 79 s on one H200.", "r²SCAN relaxation of carriers that the clean core traps, in the dipole's cell, with a search for lower electronic states, in our DFT code, 2 runs (576 atoms): 54 to 75 s each on one H200.", "HSE06 single point of carriers that the clean core traps, in the dipole's cell, with a search for lower electronic states, in our DFT code (576 atoms): 81 s on one H200.", "dielectric-dependent r²SCAN hybrid single point of the defect in the dipole's cell, with a search for lower electronic states, in our DFT code (576 atoms): 116 s on one H100.", "dielectric-dependent r²SCAN hybrid single point of the host alone in the dipole's cell, with a search for lower electronic states, in our DFT code (576 atoms): 105 s on one H200.", "r²SCAN relaxation of the host alone in the perfect supercell, with a search for lower electronic states, in our DFT code (576 atoms): 35 s on one H200.", "r²SCAN relaxation of the defect in the perfect supercell, with a search for lower electronic states, in our DFT code, 15 runs (576 atoms): 43 to 375 s each on one H100.", "HSE06 single point of the defect in the perfect supercell, with a search for lower electronic states, in our DFT code, 5 runs (576 atoms): 95 to 954 s each on one H100.", "HSE06 single point of the host alone in the perfect supercell, with a search for lower electronic states, in our DFT code (576 atoms): 79 s on one H200.", "dielectric-dependent r²SCAN hybrid single point of the defect in the perfect supercell, with a search for lower electronic states, in our DFT code (576 atoms): 128 s on one H100.", "dielectric-dependent r²SCAN hybrid single point of the host alone in the perfect supercell, with a search for lower electronic states, in our DFT code (576 atoms): 112 s on one H200."]}